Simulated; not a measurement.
{"formula": "TbPtSn", "space_group": "P-62m", "property": "electric field gradients and quadrupole couplings", "method": {"name": "r²SCAN", "program": "our DFT code", "known_error": "These runs use's own PAW data, which differ from the ground state's."}, "notes": ["The gradients are for atoms at rest. Vzz is the tensor's principal value of largest size. A site's number counts its element's sites in the structure's order.", "Spin–orbit coupling is left out, which can move the gradients at and beside Pt and Sn. In our tests it moved some heavy elements' by next to nothing, and Bi's in Bi₂Se₃ by over half.", "In our tests on five metals of lanthanides with 4f in the core, each relaxed in both codes, our DFT code's and VASP's gradients at atoms other than the lanthanide and Pt differed by up to a quarter, and small ones and their asymmetries by more.", "The remaining notes are on the crystal's structure and ground state.", "Tb is calculated as trivalent, with its 4f electrons held in the core, so their moment and levels are left out. Its PAW file is pslibrary's, regenerated with an added f projector that was set by agreement with VASP.", "The ground state's values with spin–orbit coupling are our DFT code's without it, plus the changes that VASP finds in r²SCAN, since our DFT code can't add it with our PAW files that hold 4f electrons in the core."], "caution": "Some of these results are doubtful; see the notes after them.", "structure": {"cell": {"a": 7.485, "c": 4.023}, "sites": [["Tb", "3f", 0.4062, 0, 0], ["Pt", "1a", 0, 0, 0], ["Pt", "2d", "1/3", "2/3", 0.5], ["Sn", "3g", 0.7421, 0, 0.5]], "relaxed_in": "r²SCAN", "starting_structure": "a calculated one from the Materials Project"}, "values": {"sites": {"Tb": {"Vzz_1e21_V_per_m2": null}, "Pt1": {"Vzz_1e21_V_per_m2": 4.14, "asymmetry": 0.0, "Vzz_axis": "along c"}, "Pt2": {"Vzz_1e21_V_per_m2": 30.4, "asymmetry": 0.0, "Vzz_axis": "along c"}, "Sn": {"Vzz_1e21_V_per_m2": 7.83, "asymmetry": 0.54}}}, "ground_state": {"method": "r²SCAN", "program": "our DFT code", "energy_above_hull_meV_per_atom": 0, "magnetic_order_without_4f_moments": "none"}, "notes_on_the_results": {"notes": ["In 10²¹ V/m², Vzz comes out as +6.56 (asymmetry 0.58) at Tb. That isn't given as a value, since the 4f electrons are frozen as a round shell, which leaves out their own gradient.", "By Löwdin's projections in our DFT code, Pt1's d orbitals hold 8.96 electrons, and dxy + dx²−y² − (dxz + dyz)/2 − dz² is +0.08, with z along the axis of Vzz; Pt2's d orbitals hold 9.04 electrons, and dxy + dx²−y² − (dxz + dyz)/2 − dz² is 0.00, with z along the axis of Vzz. These counts move charge from anions to cations, so they compare only between sites with like neighbours, and to about 0.03 electron. A positive imbalance makes Vzz more positive, but uneven p orbitals, which aren't counted, often outweigh it.", "The gradient at Pt1 and Pt2 is what is left of large parts that cancel.", "At Sn, a coarser mesh of k-points may change the gradient by up to a quarter, or by 0.04 × 10²¹ V/m² where it is small.", "We haven't compared a gradient at Pt1 and Pt2 with measurement, so the known error doesn't cover it."]}, "run_times": {"this_property": ["Our DFT code, r²SCAN single point with electric field gradients (9 atoms, 2,420 k-points): 3.2 min on 4 vCPUs (Intel Xeon).", "Our DFT code, r²SCAN single point with electric field gradients on a coarser k-mesh as a check (9 atoms, 1,296 k-points): 73 s on 4 vCPUs (Intel Xeon).", "Our DFT code, r²SCAN single point (9 atoms, 588 k-points): 39 s on 4 vCPUs (AMD EPYC).", "Together these used 20 vCPU-minutes."]}}